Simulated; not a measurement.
{"formula": "SrIn2P2", "space_group": "P6_3/mmc", "property": "point defect", "of": {"defect": "P vacancy"}, "method": {"name": "HSE06 supercell at one k-point, with the atoms held where r²SCAN+rVV10 left them after a search in PBEsol, and corrected for its size", "program": "VASP 6.6.1, with our DFT code for the band gap and the permittivities, and pydefect 0.10.1 for the correction", "known_error": "This sort of defect wasn't checked systematically, but donors' levels deeper than 0.1 eV were 0.3 eV from measured ones on average, and anion vacancies' 0.5 eV."}, "notes": ["Charges from +3 to −3 were calculated, in a supercell of 70 atoms whose images lie 10.9 Å apart. There, at one mean-value k-point, away from Γ, VASP relaxed 17 defect structures with PBEsol, and then, with r²SCAN+rVV10, the best at each charge that the defect held. A relaxation stops, often at its first step in the second functional, once it is predicted to gain under 4 meV more in the first or 8 meV in the second, and that gain is counted. One that runs out of steps may have up to 50 meV left. The size correction (after Kumagai and Oba) uses a static permittivity of 14.6 to 17.9 by axis.", "VASP then ran HSE06 on six of the defect's structures and on the perfect cell, with the atoms held. Those are the states that were stable in r²SCAN or might become so, and the hybrid hasn't tested any other charge. The valence-band top is the perfect cell's highest level, moved by r²SCAN's step from its k-point to the true top, and the gap of 1.0 eV is HSE06's by our DFT code."], "caution": "Some of these results are doubtful; see the notes after them.", "values": {"host_band_gap_eV": 1.02, "stable_charges": [1, 0, -1, -2], "transition_levels": [{"charges": "+1/0", "above_valence_band_eV": 0.28, "below_conduction_band_eV": 0.74}, {"charges": "0/-1", "above_valence_band_eV": 0.46, "below_conduction_band_eV": 0.56}, {"charges": "-1/-2", "above_valence_band_eV": 0.98, "below_conduction_band_eV": 0.04}]}, "structure": {"cell": {"a": 4.105, "c": 17.855}, "sites": [["Sr", "2a", 0, 0, 0], ["In", "4f", "1/3", "2/3", 0.1722], ["P", "4f", "1/3", "2/3", 0.6087]], "relaxed_in": "r²SCAN+rVV10", "starting_structure": "a measured one from the Crystallography Open Database"}, "ground_state": {"method": "r²SCAN+rVV10", "program": "our DFT code", "energy_above_hull_meV_per_atom": 0, "magnetic_order": "none"}, "notes_on_the_results": {"notes": ["As the Fermi level rises through the gap, the defect's charge goes from +1 to 0, then −1, then −2. (+1/0) lies 0.28 eV above the valence-band top and 0.74 eV below the conduction-band bottom. (0/−1) lies 0.46 eV above the valence-band top and 0.56 eV below the conduction-band bottom. (−1/−2) lies 0.98 eV above the valence-band top and 0.04 eV below the conduction-band bottom.", "Counting from the valence-band top, the study from r²SCAN+rVV10's energies, in the same gap, has (+1/0) at 0.19 eV; (0/−1) at 0.42 eV; (−1/−2) at 0.87 eV.", "At a charge of +1, its 3 nearest In (at first 2.63 Å away) move about 0.15 Å inwards, and its 3 nearest Sr (at first 3.06 Å away) move about 0.1 Å outwards. At a charge of 0, with one unpaired electron and 32% of the atoms' spin on one In, its 3 nearest In (at first 2.63 Å away) move about 0.25 Å inwards, and its 3 nearest Sr (at first 3.06 Å away) move about 0.05 Å outwards. At a charge of −1, its 3 nearest In (at first 2.63 Å away) move about 0.4 Å inwards, and its 3 nearest Sr (at first 3.06 Å away) move about 0.05 Å outwards. At a charge of −2, with one unpaired electron and 43% of the atoms' spin on two In, its 3 nearest In (at first 2.63 Å away) move about 0.45 Å inwards, and its 3 nearest Sr (at first 3.06 Å away) move about 0.05 Å inwards.", "That near the conduction-band bottom, and at so high a charge, (−1/−2) may not lie in the gap at all, given the error of the correction for the cell's size.", "The charge 0 is stable by only 0.09 eV, which is within this method's error, so it may not be stable at all.", "The remaining notes are on the crystal's structure and ground state.", "Learned potentials relaxed some other structures of this formula and put them higher, and DFT didn't calculate them, so one may still be lower.", "At its size, the gap in r²SCAN+rVV10 is typically 20 to 40% too narrow, by our tests, and can be under half the real one."]}, "run_times": {"this_property": ["Our DFT code, r²SCAN single point, 2 runs (10 atoms): 7 s (72 k-points) and 9 s (243 k-points) on 4 vCPUs (AMD EPYC).", "Our DFT code, r²SCAN single point with band energies, 3 runs (10 atoms): from 9 s (128 k-points, bands at 13 k-points) to 19 s (128 k-points, bands at 66 k-points) on 4 vCPUs (AMD EPYC), summing to 38 s.", "Our DFT code, HSE06 single point with band energies (10 atoms, 98 k-points, bands at 1 k-point): 42 s on 16 vCPUs (AMD EPYC).", "Our DFT code, r²SCAN DFPT Γ-point phonons, permittivity and Born charges with their ground state (10 atoms, 128 k-points, further k-points of its own for the field's response): 60 s on 16 vCPUs (AMD EPYC).", "pydefect, finite-size charge corrections, 43 runs: 2 to 4 s each on 4 vCPUs, summing to 1.9 min.", "Its runs, timed or not, include those on the perfect crystal, and the semilocal search for the defect's structures."]}}